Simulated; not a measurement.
{"material": "perovskite BaTiO₃ with 2 In for Ti and 1 O vacancy in 8 formula units, in the lowest arrangement found, stress-free", "wanted": "its permittivity, soft modes and gap, as a capacitor's dielectric", "series": ["perovskite ATiO₃ with 2 In for Ti and 1 O vacancy in 8 formula units, in the lowest arrangement found, stress-free: A changes", "perovskite BaTiO₃ with 2 M for Ti and 1 O vacancy in 8 formula units, in the lowest arrangement found, stress-free: M changes", "perovskite BaMO₃ with 2 In for M and 1 O vacancy in 8 formula units, in the lowest arrangement found, stress-free: M changes"], "method": "Plane-wave PAW DFT in VASP 6.6.1 (a patched build, r10), at 0 K and without spin, in a neutral periodic cell, Ba₈Ti₆In₂O₂₃. It has a cutoff of 600 eV, mostly the GW potentials, a correction for Pulay stress, and 8 k-points, moved a quarter of a step off Γ. The learned potential PET-MAD relaxed all 11 distinct arrangements of the added and missing atoms. It then searched for distortions from 188 shaken starts, and PBEsol relaxed its lowest 6 minima and went on from the lowest. The arrangements had two searches, of which the second and longer favoured symmetric ones, and replaced the first only if PBEsol put it 3 meV per formula unit lower. Each functional relaxed the atoms and the lattice itself, and went on downhill wherever a vibration at Γ was unstable, alone or with a strain, whose stiffness was taken from the learned potential. So only distortions with this cell's period were tried. PBEsol then relaxed the cell again from forms in which some or all of its oppositely polarised chains of octahedra were made parallel, and from the forms into which a field of 1 MV/cm, in any functional, had switched it while storing under a quarter of its work. The forms that the field gave in the LDA were also relaxed in their own functional. The other functionals relaxed PBEsol's lowest too, and each kept its own lowest. Force constants are by central differences: along all 114 directions in PBEsol, and along the soft and polar ones (22 in r²SCAN+rVV10 and 19 in the LDA) in the others, with PBEsol's between the rest. Optical permittivities and Born charges are by perturbation theory, which VASP doesn't have for meta-GGAs. So each permittivity that is labelled r²SCAN+rVV10 has that functional's structure and forces, but PBEsol's optical part and Born charges on that structure. For fields of 1 MV/cm, the atoms are relaxed at fixed strain under the field's forces on their zero-field Born charges, with the symmetry that the field leaves. Gaps are on a finer mesh through Γ. A hybrid's is for the r²SCAN+rVV10 structure, as PBEsol's gap there plus the hybrid's change from it on a coarse mesh. The dielectric-dependent hybrid is PBE0 with its share of exact exchange set to 1 over PBEsol's mean optical permittivity there.", "definitions": "Permittivities are relative and at fixed strain, for one domain with classical ions at 0 K, and have no part from moving walls, hopping defects or carriers. a, b and c are the conventional axes of the ideal perovskite structure, as this cell deforms them. Where it shears them, values along a, b and c are along the three perpendicular directions that lie nearest to them. A mean is a third of the trace. A numerical range is for every force constant being 0.1 eV/Å² stiffer or softer, and a permittivity is given as over a value where a direction that carries a dipole is too flat to resolve. The permittivity between two fields is the change in electric displacement over the change in field, each applied to the relaxed cell. An axis's soft mode is the lowest transverse vibration that gives at least a tenth of the ions' permittivity along it, or else the one that gives most. Where several give about a tenth, a slight change in the forces can change which that is. A negative frequency is an imaginary one. A polar distortion is one that allows a polarisation which the ions on their ideal sites wouldn't, and may be only a dopant's off-centring. Shifts are from the nearest ideal sites, less the anions' mean shift. Their polarisation has no part from the electrons, and includes that of the atoms that move around a dopant or vacancy, which isn't ferroelectricity. Space groups hold within 0.012 Å, and coordinations are Hoppe's effective ones. A cell's framework is the bonds of the cations on Ti's sites, up to 1.3 times each one's mean length. The cell counts as its phase while it keeps most of the ideal framework's bonds, gains few others, and keeps roughly its shape, so it may be tilted, distorted, or rebuilt around a dopant.", "known_errors": ["Against measurements, where the first method is judged by marks that were set beforehand. In these checks alone, a cell with any polar distortion counts as having a 1/ε of 0, since none of the measured crystals is ferroelectric.", "1/ε of titanates and KTaO₃ at room temperature, in r²SCAN+rVV10, PBEsol and the LDA: 5 values are off by a mean 46%, 61% and 32%, or with signs −43%, −61% and −12% (mark 20%). That misses. Scored again afterwards, with each polar cell's own permittivity: 5 values are off by a mean 36%, 42% and 32%, or with signs −33%, −41% and −12%.", "1/ε of rutile, titanates and BaZrO₃ under 50 K, in r²SCAN+rVV10, PBEsol and the LDA: 6 values are off by a mean 32%, 49% and 31%, or with signs −27%, −49% and −2.7% (mark 20%). That misses.", "1/ε between undoped oxides or their axes, in r²SCAN+rVV10, PBEsol and the LDA: 20 changes are off by 23%, 24% and 26% of their mean size (mark 50%); the sign is right in 20, 20 and 20 of 20 (mark 80%). That passes. Scored again afterwards, with each polar cell's own permittivity: 20 changes are off by 24%, 26% and 26% of their mean size; the sign is right in 20, 19 and 20 of 20.", "1/ε with doping or alloying, in rutile, perovskites and MgO, where Al in rutile has only a sign, in r²SCAN+rVV10, PBEsol and the LDA: 7 changes are off by 132%, 122% and 136% of their mean size (mark 50%); the sign is right in 8, 5 and 7 of 10 (mark 80%). That misses. Scored again afterwards, with each polar cell's own permittivity: 7 changes are off by 62%, 72% and 63% of their mean size; the sign is right in 8, 6 and 7 of 10.", "Whether a crystal, alloy or strained film is ferroelectric when cold, in r²SCAN+rVV10, PBEsol and the LDA: it's right in 17, 15 and 17 of 19 (mark 80%). That passes.", "SrTiO₃'s permittivity between ±1 MV/cm at room temperature, from a fit that is probably extrapolated, and which of two directions in rutile a field lowers more, in r²SCAN+rVV10, PBEsol and the LDA: 1 value is off by 39%, 54% and 17%, or with signs 39%, 54% and 17% (mark 30%); the sign is right in 1, 1 and 1 of 1 (mark 100%). That misses.", "Undoped oxides' soft modes at room temperature, in r²SCAN+rVV10, PBEsol and the LDA: 11 values are off by a mean 17%, 27% and 15%, or with signs −14%, −27% and −9% (mark 15%). That misses.", "Undoped oxides' lattice constants at room temperature, in r²SCAN+rVV10, PBEsol and the LDA: 12 values are off by a mean 0.2%, 0.3% and 1.2%, or with signs −0.2%, −0.3% and −1.2% (mark 0.5%). That passes.", "Undoped oxides' optical permittivity, which for the first method is PBEsol's on its structure, in r²SCAN+rVV10, PBEsol and the LDA: 7 values are off by a mean 15%, 16% and 15%, or with signs 15%, 16% and 15% (mark 10%). That misses.", "Undoped oxides' gaps, mostly optical ones, in HSE06, the dielectric-dependent hybrid, r²SCAN+rVV10, PBEsol and the LDA: 18 values are off by a mean 8%, 6%, 29%, 42% and 40%, or with signs −2.6%, 3.0%, −29%, −42% and −40% (mark 10%); 11 changes are off by 38%, 20%, 38%, 48% and 43% of their mean size (mark 50%); the sign is right in 10, 11, 10, 9 and 10 of 11 (mark 80%). That passes.", "A ferroelectric cell's permittivity is that of one frozen domain. So a dopant or strain that makes it more polar can lower it here, and yet raise it at room temperature, by bringing the Curie point nearer. No such permittivity has a check against measurements.", "A finer k-mesh moved a soft mode's force constant by up to 0.1 eV/Å² in rutile, anatase and SrTiO₃, which is about 3% of a permittivity of 100, and 30% of one of 1,000. Equivalent axes can differ by as much. Four cases were repeated whole on finer meshes, which moved their gaps by under 1%.", "In the first 63 repeats in Quantum ESPRESSO, with other potentials, PBEsol's 1/ε differed by a median 3%. Soft crystals differed more: KTaO₃'s permittivity was about 330 here and 2,500 there, and BaO's 109 and 75.", "A doped cell is one arrangement, and not an average over them. So the arrangement, and the cell's shape, can decide the sign of a change, and of a trend with the share.", "The learned potential slightly favours polar forms. Of the first 135 cells that were searched again from another seed, two ended lower, by 1 and 4 meV per formula unit. "], "doubts": ["Some of these results are doubtful; see the notes after them."], "static_permittivity_along_a_b_c": {"r²SCAN+rVV10": [28.1, 29.2, 28.1], "PBEsol": [31.1, 33.7, 31.2], "LDA": [37.4, 40.1, 37.2]}, "mean_static_permittivity": {"r²SCAN+rVV10": 28.5, "PBEsol": 32.0, "LDA": 38.3}, "principal_static_permittivities": {"r²SCAN+rVV10": [24.6, 30.0, 30.9], "PBEsol": [27.4, 33.9, 34.7], "LDA": [32.1, 41.0, 41.7]}, "optical_permittivity_along_a_b_c": {"PBEsol on the r²SCAN+rVV10 structure": [5.33, 5.17, 5.33], "PBEsol": [5.34, 5.18, 5.35], "LDA": [5.45, 5.24, 5.45]}, "along b (the most polarisable axis in PBEsol)": {"static_permittivity's_numerical_range": {"r²SCAN+rVV10": [28.7, 29.8], "PBEsol": [32.9, 34.5], "LDA": [39.0, 41.3]}, "permittivity_between_fields_of_±1_MV_per_cm": {"r²SCAN+rVV10": 30.3, "PBEsol": 36.5, "LDA": 94.7}, "polarisation_gained_in_each_field_uC_per_cm2": {"r²SCAN+rVV10": [2.83, 2.35], "PBEsol": [3.6, 2.69], "LDA": [13.63, 2.95]}, "energy_stored_in_each_field_J_per_cm3": {"r²SCAN+rVV10": [1.48, 1.16], "PBEsol": [1.98, 1.32], "LDA": [1.43, 1.4]}}, "soft_mode_along_a_b_c_per_cm": {"r²SCAN+rVV10": [252, 224, 252], "PBEsol": [146, 98, 147], "LDA": [151, 103, 210]}, "its_share_of_the_ions'_permittivity": {"r²SCAN+rVV10": [0.18, 0.29, 0.2], "PBEsol": [0.12, 0.1, 0.1], "LDA": [0.12, 0.13, 0.32]}, "the_cell's_lowest_and_highest_optical_vibration_per_cm": {"PBEsol": [84, 832]}, "gap_eV": {"r²SCAN+rVV10": 2.89, "PBEsol": 2.63, "LDA": 2.59, "HSE06": 4.03, "dielectric-dependent hybrid": 4.25}, "dielectric-dependent_hybrid's_share_of_exact_exchange": 0.19, "space_group": {"r²SCAN+rVV10": "P1, with a polar distortion", "PBEsol": "P1, with a polar distortion", "LDA": "P1, with a polar distortion"}, "a_b_c_A": {"r²SCAN+rVV10": [4.058, 4.076, 4.058], "PBEsol": [4.046, 4.064, 4.046], "LDA": [4.001, 4.028, 4.002]}, "angles_deg": {"r²SCAN+rVV10": [90.2, 90.1, 90.1], "PBEsol": [90.2, 90.1, 90.1], "LDA": [90.2, 90.1, 90.1]}, "volume_per_formula_unit_A3": {"r²SCAN+rVV10": 67.11, "PBEsol": 66.53, "LDA": 64.49}, "mean_polar_shift_of_Ti_along_a_b_c_A": {"r²SCAN+rVV10": [-0.099, -0.042, 0.098], "PBEsol": [-0.099, -0.041, 0.098], "LDA": [-0.08, -0.032, 0.08]}, "polarisation_of_the_ions'_shifts_by_formal_charges_uC_per_cm2": {"r²SCAN+rVV10": 14.3, "PBEsol": 14.5, "LDA": 12.0}, "mean_angle_at_the_anions_that_join_octahedra_deg": {"r²SCAN+rVV10": 171.8, "PBEsol": 171.6, "LDA": 172.4}, "what_explains_them_in_r²SCAN+rVV10": {"by_element": {"Ba": {"mean_bond_A": 2.859, "shortest_bond_A": 2.737, "coordination": 11.2, "largest_shift_A": 0.16, "mean_PBEsol_born_charge_along_a_b_c_e": [2.73, 2.87, 2.74]}, "In": {"mean_bond_A": 2.17, "shortest_bond_A": 2.132, "coordination": 5.9, "largest_shift_A": 0.05, "mean_PBEsol_born_charge_along_a_b_c_e": [4.09, 4.18, 4.09]}, "Ti": {"mean_bond_A": 1.919, "shortest_bond_A": 1.835, "coordination": 4.9, "largest_shift_A": 0.24, "mean_PBEsol_born_charge_along_a_b_c_e": [5.69, 5.03, 5.7]}, "O": {"largest_shift_A": 0.3, "mean_PBEsol_born_charge_along_a_b_c_e": [-2.79, -2.67, -2.79]}}, "framework's_bonds": {"ideal": 46, "lost": 0, "new": 0}, "cations_on_the_sites_beside_each_anion_vacancy": ["Ti Ti"], "valence_edge": {"over_the_mean_potential_at_the_oxygen_cores_eV": 122.08, "elements'_shares": {"O": 0.99}}, "conduction_edge": {"over_the_mean_potential_at_the_oxygen_cores_eV": 124.97, "elements'_shares": {"Ti": 0.7, "O": 0.22, "Ba": 0.05}}}, "changes": {"from": "perovskite BaTiO₃, stress-free", "1000 over the mean static permittivity": {"r²SCAN+rVV10": 14.6, "PBEsol": 13.3, "LDA": 14.9, "methods_agree_on_the_sign": "yes"}, "the permittivity between fields of ±1 MV/cm along the most polarisable axis": {"r²SCAN+rVV10": -23.1, "PBEsol": -29.9, "LDA": -164.3, "methods_agree_on_the_sign": "yes"}, "the gap, in eV": {"r²SCAN+rVV10": 0.14, "PBEsol": 0.31, "LDA": 0.46, "HSE06": 0.16, "dielectric-dependent hybrid": 0.37, "methods_agree_on_the_sign": "yes"}}, "r²SCAN+rVV10_structure": {"cell_A": [[8.116, -0.007, -0.007], [-0.007, 8.151, -0.013], [-0.007, -0.013, 8.115]], "fractional_positions": {"Ba": "0.0041 0.9981 0.9959; 0.0042 0.9982 0.5100; 0.0054 0.4983 0.9943; 0.0048 0.4951 0.5098; 0.4890 0.9990 0.9952; 0.4889 0.9992 0.5105; 0.4914 0.5023 0.9954; 0.4921 0.4991 0.5086", "In": "0.2506 0.2543 0.2494; 0.7506 0.7460 0.7493", "Ti": "0.2383 0.2391 0.7509; 0.2334 0.7492 0.2627; 0.2491 0.7402 0.7616; 0.7495 0.2257 0.2614; 0.7372 0.2502 0.7666; 0.7385 0.7736 0.2505", "O": "0.2539 0.2516 0.9861; 0.9767 0.2748 0.2437; 0.2536 0.9900 0.2462; 0.2540 0.2510 0.5121; 0.0084 0.2490 0.7494; 0.2504 0.0068 0.7493; 0.2506 0.7530 0.9916; 0.0021 0.7486 0.2491; 0.2524 0.5185 0.2463; 0.2499 0.7534 0.4928; 0.0140 0.7545 0.7462; 0.2509 0.5074 0.7493; 0.7509 0.2514 0.9980; 0.5255 0.2777 0.2436; 0.7486 0.9997 0.2512; 0.7511 0.2539 0.4860; 0.5072 0.2489 0.7501; 0.7535 0.0111 0.7462; 0.7566 0.7254 0.0230; 0.5141 0.7456 0.2489; 0.7568 0.7227 0.4747; 0.4880 0.7551 0.7461; 0.7539 0.4823 0.7477"}}, "notes_on_the_results": {"doubts": ["In the LDA a field of 1 MV/cm seems to switch the cell to another polarisation or form, which may even lie slightly lower, so the permittivity between the fields includes that jump, and may not be reversible.", "In PBEsol and the LDA the cell is polar, so its permittivity may be a frozen ferroelectric's, and far from that at room temperature."]}, "run_times": ["a search with the learned potential PET-MAD (39 atoms): 273 s on 16 vCPUs (AMD EPYC).", "a search with the learned potential PET-MAD (39 atoms): 238 s on 32 vCPUs (AMD EPYC).", "PBEsol relaxation in VASP, 10 runs (39 atoms): 273 to 1,147 s each on 32 vCPUs (AMD EPYC, Intel Xeon).", "PBEsol forces on displaced atoms in VASP, 26 runs (39 atoms): 1,397 to 3,001 s each on 32 vCPUs (AMD EPYC, Intel Xeon).", "r²SCAN+rVV10 relaxation in VASP, 2 runs (39 atoms): 2,124 to 3,513 s each on 32 vCPUs (AMD EPYC, Intel Xeon).", "PBEsol permittivity and Born charges by perturbation theory in VASP, 4 runs (39 atoms): 2,003 to 3,410 s each on 32 vCPUs (AMD EPYC, Intel Xeon).", "r²SCAN+rVV10 forces on displaced atoms in VASP, 18 runs (39 atoms): 878 to 1,801 s each on 32 vCPUs (AMD EPYC, Intel Xeon).", "r²SCAN+rVV10 relaxation under constant forces in VASP, 4 runs (39 atoms): 1,262 to 1,822 s each on 32 vCPUs (AMD EPYC, Intel Xeon).", "PBEsol relaxation under constant forces in VASP, 4 runs (39 atoms): 265 to 622 s each on 32 vCPUs (AMD EPYC, Intel Xeon).", "LDA relaxation in VASP, 3 runs (39 atoms): 554 to 617 s each on 32 vCPUs (AMD EPYC, Intel Xeon).", "LDA forces on displaced atoms in VASP, 6 runs (39 atoms): 771 to 2,054 s each on 32 vCPUs (AMD EPYC, Intel Xeon).", "LDA permittivity and Born charges by perturbation theory in VASP, 2 runs (39 atoms): 2,295 to 3,108 s each on 32 vCPUs (AMD EPYC, Intel Xeon).", "LDA relaxation under constant forces in VASP, 6 runs (39 atoms): 361 to 1,284 s each on 32 vCPUs (AMD EPYC).", "r²SCAN+rVV10 levels on a fine mesh in VASP (39 atoms): 1,260 s on 32 vCPUs (AMD EPYC).", "PBEsol levels on a fine mesh in VASP, 2 runs (39 atoms): 569 to 748 s each on 32 vCPUs (AMD EPYC).", "LDA levels on a fine mesh in VASP (39 atoms): 677 s on 32 vCPUs (AMD EPYC).", "HSE06 single point in VASP (39 atoms): 925 s on 32 vCPUs (Intel Xeon).", "dielectric-dependent hybrid single point in VASP (39 atoms): 793 s on 32 vCPUs (Intel Xeon)."]}